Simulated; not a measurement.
{"formula": "RhS2O6F2", "space_group": "P-1", "property": "band gap", "method": {"name": "HSE06, without phonons or spin–orbit coupling", "program": "dft", "known_error": "In our one test on a magnet of a 4d or 5d metal HSE06's gap was about 2 eV wider than the measured one, and in 44 magnetic insulators of 3d metals it missed by 0.7 eV on average."}, "notes": ["Whether the gap is direct is judged in the zone of the magnetic cell, which is twice as large as the crystal's primitive cell and folds its bands.", "Excitations within a partly filled d shell can absorb light far below this gap.", "An atomic sphere holds only a third to three quarters of a 4d or 5d ion's spin.", "The remaining notes are on the crystal's structure and ground state.", "r²SCAN+rVV10 can choose the wrong magnetic order, or give one to a crystal that really has none."], "caution": "The crystal's structure or ground state is in some doubt; see the notes after the results.", "structure": {"cell": {"a": 4.813, "b": 4.977, "c": 6.914, "alpha": 92.56, "beta": 90.91, "gamma": 118.11}, "sites": [["Rh", "1a", 0, 0, 0], ["S", "2i", 0.3414, 0.6764, 0.7635], ["O", "2i", 0.0557, 0.6893, 0.8179], ["O", "2i", 0.34, 0.3943, 0.7989], ["O", "2i", 0.3688, 0.0438, 0.1801], ["F", "2i", 0.3284, 0.6851, 0.5387]], "relaxed_in": "r²SCAN+rVV10", "starting_structure": "a calculated one from the Alexandria database"}, "values": {"band_gap_eV": 3.38, "gap_type": "indirect", "least_direct_gap_eV": 3.45, "sizes_of_the_largest_moments_within_atomic_spheres_μB": {"Rh": 0.71}}, "ground_state": {"method": "r²SCAN+rVV10", "program": "dft", "energy_above_hull_meV_per_atom": 46, "band_gap_eV": 1.57, "magnetic_order": "antiferromagnetic", "kind_of_order_is_decided_in_this_method": false}, "notes_on_the_results": {"notes": ["The remaining notes are on the crystal's structure and ground state.", "The crystal's relaxation began in space group P-3 with 11 atoms in the primitive cell, and didn't keep that symmetry.", "The magnetic order is undecided, since the lowest states are too close to rank with confidence.", "The ground state leaves out spin–orbit coupling, which is strong on Rh, and can change or remove the moments, and with them the order and any gap."]}, "run_times": {"this_property": ["HSE06 single point with band energies (22 atoms, 24 k-points, bands at 5 k-points, spin-polarised): 48 s on 16 vCPUs (AMD EPYC)."]}}